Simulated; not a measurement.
{"formula": "Cs3K2AuSb2", "space_group": "R-3m", "property": "spin–orbit splittings at the band edges", "method": {"name": "r²SCAN with spin–orbit coupling", "program": "dft", "known_error": "In our tests on 11 semiconductors with no atom heavier than tellurium, r²SCAN's split-off energies were typically 5% under the measured ones (in Carrier and Wei, arXiv:cond-mat/0403409), while its gaps are usually too narrow, and its spin splittings have had only one test against measurement (Sakano et al., arXiv:1205.3005)."}, "notes": ["The bands, and so the gap, were made self-consistent with spin–orbit coupling, with no atom moved.", "The crystal has an inversion, which with time reversal keeps every level twofold, so no band's spins are split.", "The ground state's gap with the coupling is from another run, whose band edges were sought in another way.", "Coordinates of k are in the reciprocal axes of the conventional cell.", "The remaining notes are on the crystal's structure and ground state.", "The gap in r²SCAN+rVV10 is typically 20 to 30% too narrow, by our tests.", "With spin–orbit coupling a gap in r²SCAN+rVV10 is usually too narrow, so it needn't be nearer the real one than the gap without."], "structure": {"cell": {"a": 6.179, "c": 29.05}, "sites": [["Cs", "3a", 0, 0, 0], ["Cs", "6c", 0, 0, 0.1386], ["K", "6c", 0, 0, 0.2852], ["Au", "3b", 0, 0, 0.5], ["Sb", "6c", 0, 0, 0.4083]], "relaxed_in": "r²SCAN+rVV10", "starting_structure": "a calculated one from the Open Quantum Materials Database"}, "values": {"r²SCAN_gap_without_the_coupling_eV": 1.68, "r²SCAN_gap_with_the_coupling_eV": 1.4, "valence_top_at": "zone-boundary point k = (0, 0, 1.5)", "conduction_bottom_at": "zone-boundary point k = (0, 0, 1.5)", "valence_spin_splitting_meV": 0, "valence_spin_splitting_coefficient_α_eV_Å": 0, "conduction_spin_splitting_meV": 0, "conduction_spin_splitting_coefficient_α_eV_Å": 0}, "ground_state": {"method": "r²SCAN+rVV10", "program": "dft", "energy_above_hull_meV_per_atom": 0, "magnetic_order": "none"}, "notes_on_the_results": {"notes": ["Without the coupling, neither edge is a threefold level that lies clear of the other bands, so no split-off energy is given."]}, "run_times": {"this_property": ["r²SCAN single point, 2 runs (8 atoms): 7 s (32 k-points) and 8 s (108 k-points) on 4 vCPUs (AMD EPYC).", "r²SCAN single point with band energies, 2 runs (8 atoms, 32 k-points): 9 s (bands at 17 k-points) and 14 s (bands at 40 k-points) on 4 vCPUs (AMD EPYC).", "r²SCAN+SOC single point with band energies (8 atoms, 32 k-points, with a search for the band edges over many further k-points): 9 s on 16 vCPUs (AMD EPYC).", "Together these used 4.9 vCPU-minutes."]}}